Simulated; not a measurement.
{"formula": "La2Cu2O2TeS", "space_group": "P4mm", "property": "phonon spectrum", "method": {"name": "harmonic phonons by finite displacements in r²SCAN", "program": "The DFT code for the forces and phonopy 4.13 for the interpolation, with our own scripts for the force constants and sums", "known_error": "In our tests of r²SCAN on insulators without moments, the highest optical frequency at Γ, without any longitudinal shift, was typically 1.3% from the measured one (91 crystals) and the entropy at 298 K 1.2% (62), with nine in ten within about 6 and 4%, but one soft polar mode was 30% too low."}, "notes": ["The force constants are from frozen waves at 7 distinct wavevectors, on a superlattice that is at least 11 Å across.", "The LO–TO splitting is from Born charges and ε∞ found by perturbation theory with r²SCAN.", "The optical frequencies at Γ are without the shift of the longitudinal modes.", "The sums over the modes are given whether or not the crystal survives to each temperature, and leave out anharmonicity and thermal expansion.", "An instability between the calculated wavevectors could be missed, as could a weak one to a uniform strain.", "The Debye temperature is that of a Debye spectrum with the same mean frequency, and can lie far from the usual one, which rests on the sound waves.", "The dispersion's lines are in the reciprocal axes of the conventional cell, and run from Γ up to the wave that doubles the primitive cell. A point with * is interpolated, which is least sure for the lowest branches, and can make a real mode imaginary. At ζ = 0 the longitudinal modes have their shift for that direction.", "The values leave out spin–orbit coupling.", "The remaining notes are on the crystal's structure and ground state.", "r²SCAN puts Cu's and Ag's filled d levels too high, so such a compound's gap is typically 0.6 to 1.1 eV too narrow, and can close.", "With spin–orbit coupling a gap in r²SCAN is usually too narrow, so it needn't be nearer the real one than the gap without."], "values": {"has_imaginary_modes": false, "highest_frequency_cm-1": 536, "optical_frequencies_at_gamma_cm-1": [38, 38, 62, 62, 90, 100, 109, 109, 124, 124, 136, 191, 191, 191, 230, 300, 300, 300, 431, 431, 440], "highest_longitudinal_frequency_at_gamma_cm-1": 536, "frequencies_at_zone_boundary_cm-1": {"Z": [22, 22, 43, 43, 54, 54, 64, 71, 100, 110, 110, 123, 123, 151, 192, 192, 193, 247, 299, 300, 300, 431, 431, 536], "R": [38, 45, 63, 74, 78, 82, 87, 96, 100, 106, 120, 140, 146, 186, 187, 190, 228, 238, 327, 328, 364, 376, 457, 464], "X": [38, 44, 61, 66, 79, 86, 96, 99, 102, 106, 120, 141, 142, 186, 188, 188, 231, 241, 327, 327, 364, 376, 457, 461], "M": [43, 72, 72, 76, 78, 95, 116, 116, 123, 128, 141, 141, 147, 205, 205, 237, 237, 239, 268, 287, 290, 290, 518, 527], "A": [44, 71, 71, 76, 78, 95, 117, 117, 122, 126, 142, 142, 148, 203, 203, 238, 239, 239, 268, 287, 289, 289, 518, 526]}, "dispersion_cm-1": {"(ζ, 0, 0)": {"ζ = 0": [0, 0, 0, 38, 39, 62, 64, 90, 100, 109, 116, 124, 130, 136, 191, 191, 205, 230, 300, 300, 398, 431, 432, 440], "ζ = 1/8*": [22, 24, 40, 46, 52, 65, 68, 84, 98, 109, 123, 128, 136, 137, 188, 192, 212, 228, 300, 305, 403, 416, 427, 452], "ζ = 1/4*": [37, 44, 47, 65, 68, 75, 76, 90, 96, 110, 121, 137, 140, 158, 183, 192, 224, 230, 303, 320, 377, 415, 429, 462], "ζ = 3/8*": [39, 45, 60, 68, 74, 79, 89, 93, 106, 109, 120, 140, 142, 178, 185, 190, 229, 238, 312, 343, 349, 396, 446, 465], "ζ = 1/2": [38, 44, 61, 66, 79, 86, 96, 99, 102, 106, 120, 141, 142, 186, 188, 188, 231, 241, 327, 327, 364, 376, 457, 461]}, "(ζ, ζ, 0)": {"ζ = 0": [0, 0, 0, 38, 39, 62, 64, 90, 100, 109, 116, 124, 130, 136, 191, 191, 205, 230, 300, 300, 398, 431, 432, 440], "ζ = 1/8*": [30, 40, 51, 52, 53, 69, 76, 80, 95, 119, 126, 133, 136, 137, 186, 200, 213, 227, 291, 305, 398, 415, 427, 462], "ζ = 1/4*": [49, 65, 66, 68, 70, 73, 84, 92, 111, 131, 131, 139, 140, 166, 187, 219, 227, 230, 282, 302, 354, 369, 473, 491], "ζ = 3/8*": [44, 71, 72, 75, 75, 92, 97, 108, 123, 128, 139, 142, 145, 193, 199, 233, 233, 238, 276, 294, 311, 311, 507, 516], "ζ = 1/2": [43, 72, 72, 76, 78, 95, 116, 116, 123, 128, 141, 141, 147, 205, 205, 237, 237, 239, 268, 287, 290, 290, 518, 527]}, "(0, 0, ζ)": {"ζ = 0": [0, 0, 0, 38, 38, 62, 62, 100, 101, 109, 109, 124, 124, 148, 191, 191, 193, 247, 300, 300, 300, 431, 431, 536], "ζ = 1/8*": [9, 9, 18, 38, 38, 61, 61, 99, 100, 109, 109, 124, 124, 148, 191, 191, 193, 247, 300, 300, 300, 431, 431, 536], "ζ = 1/4*": [16, 16, 35, 39, 39, 59, 59, 92, 100, 109, 109, 123, 123, 149, 191, 191, 193, 247, 299, 300, 300, 431, 431, 536], "ζ = 3/8*": [21, 21, 41, 41, 52, 56, 56, 81, 100, 110, 110, 123, 123, 150, 191, 191, 193, 247, 299, 300, 300, 431, 431, 536], "ζ = 1/2": [22, 22, 43, 43, 54, 54, 64, 71, 100, 110, 110, 123, 123, 151, 192, 192, 193, 247, 299, 300, 300, 431, 431, 536]}}, "density_of_states": {"bin_width_cm-1": 40, "percent_of_modes": [2, 22, 16, 16, 9, 11, 1, 8, 4, 3, 2, 4, 3, 0]}, "mean_frequency_cm-1": 188, "mean_frequency_by_element_cm-1": {"La": 133, "Cu": 87, "O": 370, "Te": 109, "S": 211}, "debye_temperature_of_the_mean_frequency_K": 360, "widest_gap_cm-1": 21, "branch_groups": [{"branches": 18, "range_cm-1": [0, 247], "kinetic_energy_percent": {"Cu": 33, "La": 32, "Te": 17, "S": 16}}, {"branches": 6, "range_cm-1": [268, 536], "kinetic_energy_percent": {"O": 96}}], "zero_point_energy_meV_per_atom": 34.9, "vibrational_free_energy_meV_per_atom": {"50 K": 34, "100 K": 29, "200 K": 9, "298 K": -22, "600 K": -159, "1000 K": -399}, "vibrational_entropy_J_per_K_mol_atoms": {"50 K": 5.0, "100 K": 13.2, "200 K": 25.8, "298 K": 34.5, "600 K": 51.1, "1000 K": 63.7}, "isochoric_heat_capacity_J_per_K_mol_atoms": {"50 K": 8.5, "100 K": 15.2, "200 K": 20.8, "298 K": 22.8, "600 K": 24.3, "1000 K": 24.7}, "isochoric_specific_heat_at_298_K_J_per_g_K": 0.306, "mean_on_site_force_constant_N_per_m": {"La": 178, "Cu": 34, "O": 137, "Te": 104, "S": 90}, "rms_displacement_along_one_axis_at_298_K_Å": {"La": 0.078, "Cu": 0.158, "O": 0.086, "Te": 0.1, "S": 0.11}, "rms_displacement_along_one_axis_at_0_K_Å": {"La": 0.034, "Cu": 0.06, "O": 0.057, "Te": 0.039, "S": 0.055}, "rms_displacement_by_axis_at_298_K_Å": {"La": {"c": 0.085, "perpendicular to c": 0.075}, "Cu": {"c": 0.13, "perpendicular to c": 0.17}, "O": {"c": 0.098, "perpendicular to c": 0.08}, "Te": {"c": 0.107, "perpendicular to c": 0.096}, "S": {"c": 0.101, "perpendicular to c": 0.114}}}, "structure": {"cell": {"a": 4.075, "c": 9.011}, "sites": [["La", "1a", 0, 0, 0], ["La", "1b", 0.5, 0.5, 0.2725], ["Cu", "2c", 0.5, 0, 0.6798], ["O", "2c", 0.5, 0, 0.1371], ["Te", "1a", 0, 0, 0.488], ["S", "1b", 0.5, 0.5, 0.8194]], "relaxed_in": "r²SCAN", "starting_structure": "a calculated one from the Open Quantum Materials Database"}, "ground_state": {"method": "r²SCAN", "program": "dft", "energy_above_hull_meV_per_atom": 25, "magnetic_order": "none"}, "notes_on_the_results": {"notes": ["The zone's boundary is listed only where a wave doubles the cell. The softest mode there has 41% of its kinetic energy on La, 35% on Cu and 13% on Te, and moves the atoms mostly perpendicular to c. Cu moves furthest."]}, "run_times": {"this_property": ["r²SCAN single point, 13 runs (8 atoms, 144 k-points): 16 to 30 s each on 4 vCPUs (AMD EPYC), summing to 5.4 min.", "r²SCAN single point, 44 runs: from 13 s (16 atoms, 72 k-points) to 35 s (32 atoms, 36 k-points) on 16 vCPUs (AMD EPYC), summing to 16 min.", "r²SCAN DFPT permittivity and Born charges with their ground state (8 atoms, 100 k-points, 324-point k-mesh for the density and further k-points of its own for the field's response): 74 s on 4 vCPUs (AMD EPYC).", "phonopy, phonon spectrum and thermal properties from given force constants (8 atoms): 2 s on 4 vCPUs (AMD EPYC).", "phonopy, phonon density of states from given force constants (8 atoms): 2 s on 4 vCPUs (AMD EPYC).", "phonopy, phonon dispersion from given force constants (8 atoms): 2 s on 4 vCPUs (AMD EPYC).", "Together these used 4.6 vCPU-hours."]}}